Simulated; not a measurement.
{"formula": "CaSn2O3", "space_group": "Pnma", "property": "core-level binding energy in X-ray photoemission", "of": {"line": "O 1s"}, "method": {"name": "HSE06 without the valence electrons' spin–orbit coupling, with a core electron taken out of one atom in a supercell of 96 atoms, and the valence electrons relaxed (ΔSCF)", "program": "dft", "known_error": "In our tests without moments, this calculation in HSE06 missed 25 measured lines of B to Ti by 0.45 eV on average, mostly on the low side."}, "notes": ["The hole leaves the supercell charged. The DFT code adds 0.30 eV for its periodic images, with the electrons' permittivity of 5.4 to 5.8 that it gives in r²SCAN.", "Counted from the valence band's top, an energy tells as much of that top as of the atom's charge, and a spectrum that is counted from the Fermi level would lie higher.", "The sites of O are numbered as the structure lists them, and a value without a site is the mean over its atoms.", "The energies are the calculation's own, with no measured line to set their scale. In the supercell, the DFT code's search for a lower state of the electrons was off. Satellites, vibrations and surfaces are left out.", "The remaining notes are on the crystal's structure and ground state.", "The gap in r²SCAN+rVV10 is typically 20 to 30% too narrow, by our tests."], "structure": {"cell": {"a": 5.722, "b": 13.943, "c": 5.387}, "sites": [["Ca", "4c", 0.2269, 0.25, 0.0368], ["Sn", "8d", 0.2339, 0.6029, 0.0032], ["O", "4c", 0.3175, 0.25, 0.6193], ["O", "8d", 0.0074, 0.6429, 0.7196]], "relaxed_in": "r²SCAN+rVV10", "starting_structure": "a calculated one from the Open Quantum Materials Database"}, "values": {"binding_energy_from_the_valence_band_top_eV": 527.91, "binding_energy_from_the_valence_band_top_by_site_eV": {"O1": 527.68, "O2": 528.03}, "counted_from": "the valence band's top"}, "ground_state": {"method": "r²SCAN+rVV10", "program": "dft", "energy_above_hull_meV_per_atom": 114, "magnetic_order": "none"}, "notes_on_the_results": {"notes": ["The same calculation in plain r²SCAN gives a mean of 528.92 eV. Part of that difference is the core's own, and alike in all of the element's crystals."]}, "run_times": {"this_property": ["HSE06 single point (24 atoms, 24 k-points): 32 s on 16 vCPUs (AMD EPYC).", "r²SCAN DFPT permittivity and Born charges with their ground state (24 atoms, 48 k-points, further k-points of its own for the field's response): 38 s on 16 vCPUs (AMD EPYC).", "pydefect, image-charge correction: 2 s on 4 vCPUs (AMD EPYC).", "HSE06 ΔSCF core-level binding energy from a ground state and a spin-polarised core-hole run, 2 runs (96 atoms, 6 k-points): 93 to 94 min each on 32 vCPUs (Intel Xeon).", "r²SCAN+rVV10 single point (24 atoms, 24 k-points): 18 s on 4 vCPUs (AMD EPYC).", "r²SCAN single point (24 atoms, 24 k-points): 18 s on 4 vCPUs (AMD EPYC).", "r²SCAN ΔSCF core-level binding energy from a ground state and a spin-polarised core-hole run, 2 runs (96 atoms, 6 k-points): 4.3 to 4.8 min each on 16 vCPUs (AMD EPYC).", "Together these used 102 vCPU-hours."]}}